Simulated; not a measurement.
{"formula": "ScMn6Sn4Ge2", "space_group": "Amm2", "property": "Mössbauer parameters", "of": {"nucleus": "119Sn"}, "method": {"name": "r²SCAN", "program": "dft", "known_error": "In our tests its isomer shifts missed 27 measured ones by 0.12 mm/s on average, and its splittings were typically a quarter off, and too large for tin(II)."}, "notes": ["The parameters are for atoms at rest. Velocities are for the γ ray of 23.87 keV. The splitting has the sign of eQVzz, for the excited level's tabulated quadrupole moment Q of −132 mb (Stone, IAEA, INDC(NDS)-0833, 2021). A site's number counts its element's sites in the structure's order.", "The hyperfine field rests on the calculated magnetic order, leaves out its orbital and dipolar parts, and isn't given as a value. At Sb in Pd₂MnSb it was 15% too large (Phys. Rev. C 13, OSTI 7362589).", "The isomer shift is against CaSnO₃ or SnO₂, from the density at the nucleus by a straight line that is fitted to the measured shifts of 27 sites. How well it ranks similar crystals hasn't been tested.", "Spin–orbit coupling is left out, which can move the gradients at and beside Sn. In our tests it moved some heavy elements' by next to nothing, and Bi's in Bi₂Se₃ by over half.", "The gradients are those of the magnetic state, whose order, uneven filling of the orbitals or slight distortion can give a site a gradient or an asymmetry that the structure's symmetry forbids.", "Where the asymmetry is near 1, the signs and Vzz's axis say little.", "The remaining notes are on the crystal's structure and ground state.", "r²SCAN puts grey tin, the reference for Sn, about 0.1 eV per atom too far below white tin, the metal (against the real difference in Mehl et al., arXiv:2010.07168). So a metal's formation energy can be about 0.1 eV too high for each Sn atom, as our fit to measured intermetallics also finds, with a wide scatter. That changes its energy above the hull only where elemental Sn is a competing phase.", "r²SCAN can give a metal moments that are too large, or that the real one lacks, and can choose the wrong order.", "r²SCAN's large moments on Mn made several metals' volumes over 5% too large in our tests."], "caution": "The crystal's structure or ground state is in some doubt; see the notes after the results.", "structure": {"cell": {"a": 8.605, "b": 5.565, "c": 9.595}, "sites": [["Sc", "2a", 0, 0, 0], ["Mn", "4c", 0.2688, 0, 0.4981], ["Mn", "8f", 0.2619, 0.2489, 0.2482], ["Sn", "2a", 0, 0, 0.3329], ["Sn", "2a", 0, 0, 0.662], ["Sn", "4c", 0.3363, 0, 0.0015], ["Ge", "2b", 0.5, 0, 0.3212], ["Ge", "2b", 0.5, 0, 0.6698]], "relaxed_in": "r²SCAN", "starting_structure": "a calculated one from the Open Quantum Materials Database"}, "values": {"sites": {"Sn1": {"isomer_shift_mm_per_s": 1.73, "quadrupole_splitting_mm_per_s": 1.26, "Vzz_1e21_V_per_m2": -15.1, "asymmetry": 0.23, "Vzz_axis": "along a", "contact_hyperfine_field_T": null}, "Sn2": {"isomer_shift_mm_per_s": 1.75, "quadrupole_splitting_mm_per_s": 1.23, "Vzz_1e21_V_per_m2": -14.2, "asymmetry": 0.52, "Vzz_axis": "along a", "contact_hyperfine_field_T": null}, "Sn3": {"isomer_shift_mm_per_s": 1.88, "quadrupole_splitting_mm_per_s": -0.45, "Vzz_1e21_V_per_m2": 4.79, "asymmetry": 0.92, "Vzz_axis": "at 31° to its shortest bond (to Mn)", "contact_hyperfine_field_T": null}}, "mean_isomer_shift_mm_per_s": 1.81}, "ground_state": {"method": "r²SCAN", "program": "dft", "energy_above_hull_meV_per_atom": 58, "magnetic_order": "antiferromagnetic"}, "notes_on_the_results": {"notes": ["At Sn1 the calculation gives a contact hyperfine field of size 10.5 T.", "At Sn2 the calculation gives a contact hyperfine field of size 13.0 T.", "At Sn3 the calculation gives a contact hyperfine field of size 0.9 T.", "By Löwdin's projections, Sn1's valence shell holds 1.47 s and 3.31 p electrons, of which the p orbital along the axis of Vzz holds 1.24 electrons, and the two across it 1.03 each on average; Sn2's valence shell holds 1.47 s and 3.22 p electrons, of which the p orbital along the axis of Vzz holds 1.20 electrons, and the two across it 1.01 each on average; Sn3's valence shell holds 1.48 s and 3.07 p electrons, of which the p orbital along the axis of Vzz holds 1.01 electrons, and the two across it 1.03 each on average. These counts move charge from anions to cations, so they compare only between sites with like neighbours, and to about 0.03 electron. In our tests such counts followed large changes of a gradient, but not always those of about 10%. In a few test crystals an s electron was worth about +3.6 mm/s of shift, and a p electron −0.4.", "The remaining notes are on the crystal's structure and ground state.", "The crystal's structure is within 0.1 Å of space group Cmmm.", "The crystal's relaxation began in space group P6/mmm with 13 atoms in the primitive cell, and didn't keep that symmetry.", "Another structure of this formula, one from the Materials Project in space group P6/mmm, lies 45 meV per atom below the crystal.", "Against the structure on which the magnetic orders were first compared, the lowest one's relaxation strains the crystal by up to 1.2% and shifts atoms by up to 0.10 Å."]}, "run_times": {"this_property": ["r²SCAN single point with electric field gradients, 2 runs (26 atoms, spin-polarised): 2.6 min (120 k-points) and 5.7 min (224 k-points) on 16 vCPUs (Intel Xeon).", "r²SCAN single point (26 atoms, 300 k-points, spin-polarised): 7.0 min on 16 vCPUs (Intel Xeon).", "Together these used 4.1 vCPU-hours."]}}